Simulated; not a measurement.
{"formula": "Na3Sr3BiSb2", "space_group": "P-62m", "property": "relaxed structure and formation energy", "method": {"name": "r²SCAN+rVV10", "program": "dft"}, "notes": ["A learned potential took the relaxation's first steps, and DFT finished it. No distortion of lower symmetry was looked for, except any that an order of spins or orbitals brings, so the crystal may be unstable against one.", "The values with spin–orbit coupling rest on a further run, with no atom moved. All the others leave it out.", "The hull is built from a list of measured and predicted phases of these elements, in the same method. Most of those were relaxed by a learned potential and then loosely by DFT, which in a few left the potential's cell as it was.", "Without spin–orbit coupling, which lowers free atoms of Tl, Pb, Bi and Po, the cohesive energy is too high.", "Our list of phases has no other structure of this formula, so none was compared.", "Without spin–orbit coupling, the gap in r²SCAN+rVV10 of a compound of Pb, Bi or Po can be far wider than the real one, as it is in PbTe and Bi₂Te₃.", "With spin–orbit coupling a gap in r²SCAN+rVV10 is usually too narrow, so it needn't be nearer the real one than the gap without."], "structure": {"cell": {"a": 8.245, "c": 4.875}, "sites": [["Na", "3f", 0.2438, 0, 0], ["Sr", "3g", 0.5782, 0, 0.5], ["Bi", "1b", 0, 0, 0.5], ["Sb", "2c", "1/3", "2/3", 0]], "relaxed_in": "r²SCAN+rVV10", "before_relaxation": {"source": "a calculated one from the Open Quantum Materials Database", "space_group": "P-62m", "cell": {"a": 8.307, "c": 4.894}, "sites": [["Na", "3f", 0.2441, 0, 0], ["Sr", "3g", 0.5794, 0, 0.5], ["Bi", "1b", 0, 0, 0.5], ["Sb", "2c", "1/3", "2/3", 0]]}}, "values": {"formation_energy_eV_per_atom": -0.993, "energy_above_hull_meV_per_atom": 0, "cohesive_energy_eV_per_atom": 2.92, "band_gap_eV": 1.2, "gap_is_direct": true, "least_direct_gap_eV": 1.2, "density_g_per_cm3": 4.54, "volume_Å3_per_atom": 31.89, "magnetic_order": "none", "formation_energy_with_spin_orbit_eV_per_atom": -0.987, "band_gap_with_spin_orbit_eV": 0.92, "least_direct_gap_with_spin_orbit_eV": 0.92, "dimensions_of_bonding": 3, "is_polar": false, "nearest_neighbours_Å": {"Na–Bi": 3.16, "Na–Sb": 3.18, "Sr–Sb": 3.47}, "neighbours": {"Na": "2 Bi at 3.16 Å, 2 Sb at 3.18 Å, 2 Na at 3.48 Å and 6 Sr (2 at 3.68 and 4 at 3.88 Å)", "Sr": "4 Sb at 3.47 Å, 1 Bi at 3.48 Å and 6 Na (2 at 3.68 and 4 at 3.88 Å)", "Bi": "6 Na at 3.16 Å and 3 Sr at 3.48 Å", "Sb": "3 Na at 3.18 Å and 6 Sr at 3.47 Å"}, "lowest_mixture_of_other_formulas": [{"formula": "NaSrSb", "space_group": "P-62m", "share_of_atoms": 0.667, "formation_energy_eV_per_atom": -1.029, "structure_is_by_analogy": true}, {"formula": "NaSrBi", "space_group": "P-62m", "share_of_atoms": 0.333, "formation_energy_eV_per_atom": -0.919, "structure_is_by_analogy": true}], "energy_above_that_mixture_meV_per_atom": 0}, "notes_on_the_results": {"notes": ["The formation energy is relative to bcc Na, fcc Sr (ferromagnetic in r²SCAN+rVV10, unlike the real metal; the moments lower that metal by about 8 meV per Sr atom), rhombohedral Bi and rhombohedral Sb.", "No moments survive from a start with parallel spins.", "The band gap is direct, at Γ."], "on_the_method": {"known_error": "On compounds with a large volume per atom in our tests, it missed measured formation enthalpies by 0.06 eV per atom and volumes by 1.7% on average. Its competing phases and elements may have used any of our builds. Put on one zero, their energies agreed within 0.13 meV per atom in nine of ten, but about one magnetic run in fifty ended in another state."}}, "run_times": {"relaxation_and_ground_state": ["The learned potential PET-MAD, first guess at the structure, which DFT may not use (9 atoms): 12 s on 4 vCPUs (Intel Xeon).", "r²SCAN+rVV10 single point, 3 runs (9 atoms): from 10 s (36 k-points) to 19 s (200 k-points) on 4 vCPUs (Intel Xeon), summing to 46 s.", "r²SCAN+rVV10 relaxation (9 atoms, 45 k-points, 5 steps): 27 s on 4 vCPUs (Intel Xeon).", "r²SCAN+rVV10 single point with band energies, 2 runs (9 atoms, 45 k-points): 11 s (bands at 3 k-points) and 26 s (bands at 49 k-points) on 4 vCPUs (Intel Xeon).", "r²SCAN+rVV10+SOC single point with band energies, 2 runs (9 atoms, 36 k-points): 6 s (with a search for the band edges over many further k-points) and 9 s (bands at 8 k-points) on 16 vCPUs.", "Together these used 12 vCPU-minutes."]}}